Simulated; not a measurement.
{"formula": "Zr", "space_group": "P6_3/mmc", "property": "sound speeds, the Debye temperature, and rough estimates of the thermal conductivity", "method": {"name": "Christoffel's equation for sound, starting from the crystal as relaxed in rVV10", "program": "VASP 6.6.1", "run_in": "rVV10", "by_quantity": ["Debye temperature, longitudinal speed of sound, transverse speed of sound: rVV10, from the elastic constants"], "in_general": "The elastic constants, from strained cells in the ground state's own method, give the speeds and the Debye temperature. Cahill's model gives the conductivity of a glass, and Slack's formula a rough one for the crystal, with no scattering calculated and the anharmonicity guessed from Poisson's ratio. In our test on 51 measured crystals, with r²SCAN's elastic constants, Slack's was typically off by a factor of 2.6, either way. The ground state's own program gives the stresses. Our own scripts fit the elastic constants to them, and apply the published formulas."}, "structure": {"cell": {"a": 3.247, "c": 5.197}, "sites": [["Zr", "2c", "1/3", "2/3", 0.25]], "relaxed_in": "rVV10", "starting_structure": "a measured one from the Crystallography Open Database"}, "values": {"longitudinal_sound_speed_of_a_polycrystal_in_km/s": 4.73, "shear_sound_speed_of_a_polycrystal_in_km/s": 2.36, "Debye_mean_of_the_sound_speeds_in_km/s": 2.64, "highest_sound_speed_in_any_direction_in_km/s": 5.12, "lowest_sound_speed_in_any_direction_in_km/s": 2.05, "acoustic_impedance_of_a_polycrystal_in_MRayl": 30.2, "Debye_temperature_from_the_elastic_constants_in_K": 273, "least_lattice_thermal_conductivity_at_300_K_by_Cahill's_model_in_W/(m_K)": 0.6, "lattice_thermal_conductivity_at_300_K_by_Slack's_formula_in_W/(m_K)": null}, "notes_on_the_results": {"notes": ["Sound, from the elastic constants by VASP's rVV10: in a polycrystal 4.73 km/s lengthwise and 2.36 in shear, from a bulk modulus of 95.6 GPa, a shear modulus of 35.5 GPa and a density of 6.39 g/cm³. Its acoustic impedance is 30.2 MRayl.", "The three waves' speeds in km/s are 4.81, 2.52 and 2.05 along a; 5.12, 2.05 and 2.05 along c. Over all directions they range from 2.05 to 5.12.", "Debye temperature: 273 K, from a mean speed of 2.64 km/s, which is over the single crystal's directions and weights the slowest waves most.", "Cahill's model gives 0.60 W/(m K) at 300 K for the conductivity that its lattice would have as a glass, which is roughly the least that it could have.", "In rVV10 it is a metal, whose electrons carry and scatter heat, so Slack's estimate is left out."]}, "run_times": {"this_calculation": ["The learned potential PET-OMat, finite-difference Hessian to precondition DFT's relaxation, 4 runs (2 atoms): 1 to 13 s each on 4 vCPUs (AMD EPYC), summing to 27 s.", "VASP, rVV10 relaxation in a fixed cell for the elastic constants, 4 runs (2 atoms, 10,000 k-points): from 79 s (1 step) to 16 min (4 steps) on 16 vCPUs, summing to 30 min.", "Together these used 8.1 vCPU-hours."]}}